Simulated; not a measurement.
{"formula": "Ca5Au2In", "space_group": "I4/mcm", "property": "orbital make-up of the electronic states", "method": {"name": "r²SCAN, with Löwdin's projections of the states", "program": "our DFT code", "known_error": "In our tests on 61 crystals, our DFT code and VASP agreed within 0.05 eV on a centre and 1 point on a share nine times in ten, but another choice of orbitals often changes a share by 10 to 60% of itself, and typically moves a centre by 0.1 eV, or by 0.3 for an early metal's d and 0.7 for a metal's p."}, "notes": ["Our DFT code projects the states on free atoms' orbitals, made orthogonal by Löwdin's method, and our own script averages over energy, so counts and shares are approximate.", "A shell's centre is the mean energy of the middle 80% of its filled states, over all its element's atoms, and its marks are the means around their 10% and 90% points. Its count includes its share of the bonds, so a formally empty shell has one too.", "Energies are from the Fermi level, and states are counted down to −12 eV, or −17 for In 5s and In 5p. A shell may have gaps between its marks, so its centre is a mean and needn't be a level. Weight in a distant band can pull a mark far out, and the centre too.", "Densities of states are of both spins, and are converged to about 5%, except beside narrow peaks and in dips. Those at the Fermi level are averaged over about 0.1 eV, so beside a steep edge they take in its tail.", "The rest of the states lies in shells that aren't named, such as most elements' outer s, or in no orbital, as between the atoms. Most metals' empty p shells aren't projected on, so their neighbours' counts and shares take in part of that weight.", "The empty d shell of Ca is projected on for the shares, and not for the counts.", "The d shell of Ca is wide enough to take in part of the neighbours' states, so its weight at the Fermi level can be too high.", "These states are calculated without spin–orbit coupling, which would split Au 5d and In 5p."], "values": {"filled_shells": {"Au 5d": {"electrons_per_atom": 9.8, "centre_eV": -4.94, "lower_mark_eV": -5.5, "upper_mark_eV": -4.4}, "In 5s": {"electrons_per_atom": 1.7, "centre_eV": -5.32, "lower_mark_eV": -5.9, "upper_mark_eV": -2.8}, "In 5p": {"electrons_per_atom": 3.7, "centre_eV": -1.21, "lower_mark_eV": -2.3, "upper_mark_eV": -0.3}}, "states_at_the_fermi_level_per_eV_per_atom": 0.54, "mean_states_per_eV_per_atom_in_ranges_from_the_fermi_level": {"−1.5 to 0 eV": 0.51, "−0.3 to 0 eV": 0.5, "0 to 0.3 eV": 0.7, "0 to 1.5 eV": 0.77}, "shares_at_the_fermi_level_percent": {"Ca 3d": 48, "In 5p": 16, "Au 5d": 2, "the rest": 34}, "states_at_the_fermi_level_per_eV_per_atom_of_its_element": {"Ca 3d": 0.41, "Au 5d": 0.033, "In 5s": 0.019, "In 5p": 0.69}}, "structure": {"cell": {"a": 8.028, "c": 14.575}, "sites": [["Ca", "4c", 0, 0, 0], ["Ca", "16l", 0.1687, 0.6687, 0.14], ["Au", "8h", 0.3719, 0.8719, 0], ["In", "4a", 0, 0, 0.25]], "relaxed_in": "r²SCAN", "starting_structure": "a calculated one from the Alexandria database"}, "ground_state": {"method": "r²SCAN", "program": "our DFT code", "energy_above_hull_meV_per_atom": 0, "magnetic_order": "none"}, "notes_on_the_results": {"notes": ["Within 1.5 eV of the Fermi level the density of states, per eV and atom and averaged over about 0.1 eV, is highest (1.45) at +0.90 eV. It stays above half of that from +0.18 to +1.13 eV. Within 1.5 eV of the Fermi level it is lowest (0.099) at +1.30 eV."]}, "run_times": {"this_property": ["Our DFT code, r²SCAN single point with density of states, 2 runs (16 atoms, 5×5×5 k-mesh, 10×10×10 k-mesh for the density of states): 37 to 44 s each on 16 vCPUs (AMD EPYC).", "Of these, the runs added for the analysis of the shells (methods run: r²SCAN) used 12 vCPU-minutes.", "Of these, the runs added for the analysis of the Fermi level (methods run: r²SCAN) used 9.9 vCPU-minutes.", "A calculation may also rest on runs that weren't added for it."]}}